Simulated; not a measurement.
{"series": "Capture at the (+1/0) level of S_O in β-Ga₂O₃, alone and with a neighbouring defect", "what_changes": "the neighbour", "about": "These values are gathered from the members' own records, and the series may have further members that aren't given here. A pair of members is compared in the methods that have both. The methods disagree on it if two put it in opposite orders, each by more than any stated margin, and it's otherwise too close to tell if one is within that margin. Signs are counted likewise. A percentage is null where the mean size is within the margin. Agreement between methods doesn't show that they're right.", "quantities": [{"quantity": "the level above the valence band, in eV", "methods_and_checks": ["DFT, in supercells of 120 to 224 sites, with the screened hybrid HSE06, r²SCAN with 1/ε∞ of exact exchange (DD-r²SCAN), the middle-range hybrid HISS and plain r²SCAN. Each has its own band edges and its own curves, along the line between the two charges' minima. A small v is a vacancy. HSE06's levels passed their lab check, missing 55 measured ones, mostly in Si, Ge and GaN, by 0.13 eV on average (10% of the gap), while HISS's and r²SCAN's failed it. HSE06's differences within a host missed by 0.14 eV, nearly their own mean size, its only three in oxides were about 0.4 eV too shallow, and no gate oxide or silicon nitride was checked."], "members": [{"member": "S_O", "note": "It lies on site 1 of O's 3 kinds (3 Ga at a mean 1.91 Å in the crystal). +1 is never the stable charge.", "HSE06": 1.05, "DD-r²SCAN": 1.73, "HISS": 1.61, "r²SCAN": 0.38}, {"member": "Li_Ga–S_O", "note": "It lies on site 1 of Ga's 2 kinds (4 O at a mean 1.84 Å in the crystal) and site 1 of O's 3 kinds (3 Ga at a mean 1.91 Å in the crystal). +1 is never the stable charge. Its own record has further notes. In Li_Ga–S_O(+1), Li has left its site. In Li_Ga–S_O(0), Li has left its site.", "HSE06": 2.03, "DD-r²SCAN": 2.77, "HISS": 2.68, "r²SCAN": 1.24}, {"member": "Be_Ga–S_O", "note": "It lies on site 1 of Ga's 2 kinds (4 O at a mean 1.84 Å in the crystal) and site 1 of O's 3 kinds (3 Ga at a mean 1.91 Å in the crystal). 0 is never the stable charge. Its own record has further notes.", "HSE06": 2.24, "DD-r²SCAN": 2.77, "HISS": 2.85, "r²SCAN": 1.12}, {"member": "Mg_Ga–S_O", "note": "It lies on site 1 of O's 3 kinds (3 Ga at a mean 1.91 Å in the crystal) and site 2 of Ga's 2 kinds (6 O at a mean 2.00 Å in the crystal). 0 is never the stable charge. Its own record has further notes.", "HSE06": 2.38, "DD-r²SCAN": 2.97, "HISS": 3.08, "r²SCAN": 1.27}, {"member": "Al_Ga–S_O", "note": "It lies on site 1 of O's 3 kinds (3 Ga at a mean 1.91 Å in the crystal) and site 2 of Ga's 2 kinds (6 O at a mean 2.00 Å in the crystal). +1 is never the stable charge. Its own record has further notes.", "HSE06": 1.14, "DD-r²SCAN": 1.83, "HISS": 1.72, "r²SCAN": 0.46}, {"member": "S_O–Ti_Ga", "note": "It lies on site 1 of O's 3 kinds (3 Ga at a mean 1.91 Å in the crystal) and site 2 of Ga's 2 kinds (6 O at a mean 2.00 Å in the crystal). Its own record has further notes.", "HSE06": 3.37, "DD-r²SCAN": 3.86, "HISS": 3.62, "r²SCAN": 2.82}, {"member": "Fe_Ga–S_O", "note": "It lies on site 1 of O's 3 kinds (3 Ga at a mean 1.91 Å in the crystal) and site 2 of Ga's 2 kinds (6 O at a mean 2.00 Å in the crystal). +1 is never the stable charge. Its own record has further notes.", "HSE06": 1.38, "DD-r²SCAN": 1.92, "HISS": 1.81, "r²SCAN": 1.01}, {"member": "S_O–Zn_Ga", "note": "It lies on site 1 of O's 3 kinds (3 Ga at a mean 1.91 Å in the crystal) and site 2 of Ga's 2 kinds (6 O at a mean 2.00 Å in the crystal). 0 is never the stable charge. Its own record has further notes.", "HSE06": 2.29, "DD-r²SCAN": 2.88, "HISS": 2.98, "r²SCAN": 1.11}, {"member": "In_Ga–S_O", "note": "It lies on site 1 of O's 3 kinds (3 Ga at a mean 1.91 Å in the crystal) and site 2 of Ga's 2 kinds (6 O at a mean 2.00 Å in the crystal). +1 is never the stable charge. Its own record has further notes.", "HSE06": 1.14, "DD-r²SCAN": 1.76, "HISS": 1.61, "r²SCAN": 0.43}], "agreement": {"margin": 0.03, "all methods": {"on_each_member's_sign": {"agree": 9, "disagree": 0}, "on_each_pair's_order": {"agree": 30, "disagree": 2, "too_close_to_tell": 4}}, "DD-r²SCAN against HSE06": {"on_each_member's_sign": {"agree": 9, "disagree": 0}, "on_each_pair's_order": {"agree": 33, "disagree": 0, "too_close_to_tell": 3}, "mean_difference": 0.608, "mean_absolute_difference_as_percent_of_the_mean_size": 32.1, "mean_absolute_difference_in_changes_between_members_as_percent_of_their_mean_size": 11.1}, "HISS against HSE06": {"on_each_member's_sign": {"agree": 9, "disagree": 0}, "on_each_pair's_order": {"agree": 34, "disagree": 0, "too_close_to_tell": 2}, "mean_difference": 0.549, "mean_absolute_difference_as_percent_of_the_mean_size": 29.0, "mean_absolute_difference_in_changes_between_members_as_percent_of_their_mean_size": 18.5}, "r²SCAN against HSE06": {"on_each_member's_sign": {"agree": 9, "disagree": 0}, "on_each_pair's_order": {"agree": 31, "disagree": 2, "too_close_to_tell": 3}, "mean_difference": -0.798, "mean_absolute_difference_as_percent_of_the_mean_size": 42.2, "mean_absolute_difference_in_changes_between_members_as_percent_of_their_mean_size": 36.8}}}, {"quantity": "the mean of the two charges' relaxation energies, in eV", "methods_and_checks": ["DFT, in supercells of 120 to 224 sites, with the screened hybrid HSE06, r²SCAN with 1/ε∞ of exact exchange (DD-r²SCAN), the middle-range hybrid HISS and plain r²SCAN. Each has its own band edges and its own curves, along the line between the two charges' minima. A small v is a vacancy. These missed their lab check: 20 in HSE06, mostly in GaN, were too large by 0.17 eV on average (53% of their mean), as an offset and not a factor, though changes within a host were good to 28%."], "members": [{"member": "S_O", "note": "It lies on site 1 of O's 3 kinds (3 Ga at a mean 1.91 Å in the crystal). +1 is never the stable charge. r²SCAN's rests on an extended curve.", "HSE06": 1.03, "DD-r²SCAN": 1.05, "HISS": 1.1, "r²SCAN": 0.75}, {"member": "Li_Ga–S_O", "note": "It lies on site 1 of Ga's 2 kinds (4 O at a mean 1.84 Å in the crystal) and site 1 of O's 3 kinds (3 Ga at a mean 1.91 Å in the crystal). +1 is never the stable charge. Its own record has further notes. In Li_Ga–S_O(+1), Li has left its site. In Li_Ga–S_O(0), Li has left its site.", "HSE06": 1.2, "DD-r²SCAN": 1.27, "HISS": 1.3, "r²SCAN": 1.07}, {"member": "Be_Ga–S_O", "note": "It lies on site 1 of Ga's 2 kinds (4 O at a mean 1.84 Å in the crystal) and site 1 of O's 3 kinds (3 Ga at a mean 1.91 Å in the crystal). 0 is never the stable charge. Its own record has further notes. HSE06's, DD-r²SCAN's, HISS's and r²SCAN's rest on an extended curve.", "HSE06": 2.61, "DD-r²SCAN": 2.93, "HISS": 3.14, "r²SCAN": 2.17}, {"member": "Mg_Ga–S_O", "note": "It lies on site 1 of O's 3 kinds (3 Ga at a mean 1.91 Å in the crystal) and site 2 of Ga's 2 kinds (6 O at a mean 2.00 Å in the crystal). 0 is never the stable charge. Its own record has further notes. HSE06's, DD-r²SCAN's, HISS's and r²SCAN's rest on an extended curve.", "HSE06": 2.64, "DD-r²SCAN": 2.94, "HISS": 3.14, "r²SCAN": 2.23}, {"member": "Al_Ga–S_O", "note": "It lies on site 1 of O's 3 kinds (3 Ga at a mean 1.91 Å in the crystal) and site 2 of Ga's 2 kinds (6 O at a mean 2.00 Å in the crystal). +1 is never the stable charge. Its own record has further notes. r²SCAN's rests on an extended curve.", "HSE06": 0.97, "DD-r²SCAN": 1.07, "HISS": 1.12, "r²SCAN": 0.79}, {"member": "S_O–Ti_Ga", "note": "It lies on site 1 of O's 3 kinds (3 Ga at a mean 1.91 Å in the crystal) and site 2 of Ga's 2 kinds (6 O at a mean 2.00 Å in the crystal). Its own record has further notes. r²SCAN's rests on an extended curve.", "HSE06": 0.94, "DD-r²SCAN": 1.0, "HISS": 1.03, "r²SCAN": 0.81}, {"member": "Fe_Ga–S_O", "note": "It lies on site 1 of O's 3 kinds (3 Ga at a mean 1.91 Å in the crystal) and site 2 of Ga's 2 kinds (6 O at a mean 2.00 Å in the crystal). +1 is never the stable charge. Its own record has further notes.", "HSE06": 0.8, "DD-r²SCAN": 0.93, "HISS": 0.94, "r²SCAN": 0.72}, {"member": "S_O–Zn_Ga", "note": "It lies on site 1 of O's 3 kinds (3 Ga at a mean 1.91 Å in the crystal) and site 2 of Ga's 2 kinds (6 O at a mean 2.00 Å in the crystal). 0 is never the stable charge. Its own record has further notes. HSE06's, DD-r²SCAN's, HISS's and r²SCAN's rest on an extended curve.", "HSE06": 2.52, "DD-r²SCAN": 2.81, "HISS": 2.99, "r²SCAN": 2.09}, {"member": "In_Ga–S_O", "note": "It lies on site 1 of O's 3 kinds (3 Ga at a mean 1.91 Å in the crystal) and site 2 of Ga's 2 kinds (6 O at a mean 2.00 Å in the crystal). +1 is never the stable charge. Its own record has further notes. r²SCAN's rests on an extended curve.", "HSE06": 1.12, "DD-r²SCAN": 1.2, "r²SCAN": 0.88}]}, {"quantity": "the classical barrier to capturing an electron, in eV, where the level is in the gap and the curves give one under 2.5", "methods_and_checks": ["DFT, in supercells of 120 to 224 sites, with the screened hybrid HSE06, r²SCAN with 1/ε∞ of exact exchange (DD-r²SCAN), the middle-range hybrid HISS and plain r²SCAN. Each has its own band edges and its own curves, along the line between the two charges' minima. A small v is a vacancy. These missed their lab check: half of 16 in HSE06 were 0.12 to 2.3 eV where the measured activation energy is under 0.09, so a high one doesn't show that the real capture is slow."], "members": [{"member": "S_O", "note": "It lies on site 1 of O's 3 kinds (3 Ga at a mean 1.91 Å in the crystal). +1 is never the stable charge."}, {"member": "Li_Ga–S_O", "note": "It lies on site 1 of Ga's 2 kinds (4 O at a mean 1.84 Å in the crystal) and site 1 of O's 3 kinds (3 Ga at a mean 1.91 Å in the crystal). +1 is never the stable charge. Its own record has further notes. In Li_Ga–S_O(+1), Li has left its site. In Li_Ga–S_O(0), Li has left its site."}, {"member": "Be_Ga–S_O", "note": "It lies on site 1 of Ga's 2 kinds (4 O at a mean 1.84 Å in the crystal) and site 1 of O's 3 kinds (3 Ga at a mean 1.91 Å in the crystal). 0 is never the stable charge. Its own record has further notes. HSE06's, DD-r²SCAN's, HISS's and r²SCAN's rest on an extended curve.", "DD-r²SCAN": 0.04}, {"member": "Mg_Ga–S_O", "note": "It lies on site 1 of O's 3 kinds (3 Ga at a mean 1.91 Å in the crystal) and site 2 of Ga's 2 kinds (6 O at a mean 2.00 Å in the crystal). 0 is never the stable charge. Its own record has further notes. HSE06's, DD-r²SCAN's, HISS's and r²SCAN's rest on an extended curve.", "DD-r²SCAN": 0.02, "HISS": 0.07}, {"member": "Al_Ga–S_O", "note": "It lies on site 1 of O's 3 kinds (3 Ga at a mean 1.91 Å in the crystal) and site 2 of Ga's 2 kinds (6 O at a mean 2.00 Å in the crystal). +1 is never the stable charge. Its own record has further notes."}, {"member": "S_O–Ti_Ga", "note": "It lies on site 1 of O's 3 kinds (3 Ga at a mean 1.91 Å in the crystal) and site 2 of Ga's 2 kinds (6 O at a mean 2.00 Å in the crystal). Its own record has further notes. r²SCAN's rests on an extended curve.", "HSE06": 0.0}, {"member": "Fe_Ga–S_O", "note": "It lies on site 1 of O's 3 kinds (3 Ga at a mean 1.91 Å in the crystal) and site 2 of Ga's 2 kinds (6 O at a mean 2.00 Å in the crystal). +1 is never the stable charge. Its own record has further notes."}, {"member": "S_O–Zn_Ga", "note": "It lies on site 1 of O's 3 kinds (3 Ga at a mean 1.91 Å in the crystal) and site 2 of Ga's 2 kinds (6 O at a mean 2.00 Å in the crystal). 0 is never the stable charge. Its own record has further notes. HSE06's, DD-r²SCAN's, HISS's and r²SCAN's rest on an extended curve.", "HSE06": 0.09, "DD-r²SCAN": 0.01, "HISS": 0.05, "r²SCAN": 0.09}, {"member": "In_Ga–S_O", "note": "It lies on site 1 of O's 3 kinds (3 Ga at a mean 1.91 Å in the crystal) and site 2 of Ga's 2 kinds (6 O at a mean 2.00 Å in the crystal). +1 is never the stable charge. Its own record has further notes."}]}, {"quantity": "the classical barrier to capturing a hole, in eV, where the level is in the gap and the curves give one under 2.5", "methods_and_checks": ["DFT, in supercells of 120 to 224 sites, with the screened hybrid HSE06, r²SCAN with 1/ε∞ of exact exchange (DD-r²SCAN), the middle-range hybrid HISS and plain r²SCAN. Each has its own band edges and its own curves, along the line between the two charges' minima. A small v is a vacancy. These missed their lab check: half of 16 in HSE06 were 0.12 to 2.3 eV where the measured activation energy is under 0.09, so a high one doesn't show that the real capture is slow."], "members": [{"member": "S_O", "note": "It lies on site 1 of O's 3 kinds (3 Ga at a mean 1.91 Å in the crystal). +1 is never the stable charge. r²SCAN's rests on an extended curve.", "HSE06": 0.01, "HISS": 0.09, "r²SCAN": 0.04}, {"member": "Li_Ga–S_O", "note": "It lies on site 1 of Ga's 2 kinds (4 O at a mean 1.84 Å in the crystal) and site 1 of O's 3 kinds (3 Ga at a mean 1.91 Å in the crystal). +1 is never the stable charge. Its own record has further notes. In Li_Ga–S_O(+1), Li has left its site. In Li_Ga–S_O(0), Li has left its site. DD-r²SCAN's and r²SCAN's rest on an extended curve.", "r²SCAN": 0.02}, {"member": "Be_Ga–S_O", "note": "It lies on site 1 of Ga's 2 kinds (4 O at a mean 1.84 Å in the crystal) and site 1 of O's 3 kinds (3 Ga at a mean 1.91 Å in the crystal). 0 is never the stable charge. Its own record has further notes.", "HSE06": 0.02, "DD-r²SCAN": 0.01, "HISS": 0.01}, {"member": "Mg_Ga–S_O", "note": "It lies on site 1 of O's 3 kinds (3 Ga at a mean 1.91 Å in the crystal) and site 2 of Ga's 2 kinds (6 O at a mean 2.00 Å in the crystal). 0 is never the stable charge. Its own record has further notes.", "HSE06": 0.02, "DD-r²SCAN": 0.0, "HISS": 0.01}, {"member": "Al_Ga–S_O", "note": "It lies on site 1 of O's 3 kinds (3 Ga at a mean 1.91 Å in the crystal) and site 2 of Ga's 2 kinds (6 O at a mean 2.00 Å in the crystal). +1 is never the stable charge. Its own record has further notes. HSE06's and r²SCAN's rest on an extended curve.", "HSE06": 0.02, "r²SCAN": 0.02}, {"member": "S_O–Ti_Ga", "note": "It lies on site 1 of O's 3 kinds (3 Ga at a mean 1.91 Å in the crystal) and site 2 of Ga's 2 kinds (6 O at a mean 2.00 Å in the crystal). Its own record has further notes."}, {"member": "Fe_Ga–S_O", "note": "It lies on site 1 of O's 3 kinds (3 Ga at a mean 1.91 Å in the crystal) and site 2 of Ga's 2 kinds (6 O at a mean 2.00 Å in the crystal). +1 is never the stable charge. Its own record has further notes.", "r²SCAN": 0.04}, {"member": "S_O–Zn_Ga", "note": "It lies on site 1 of O's 3 kinds (3 Ga at a mean 1.91 Å in the crystal) and site 2 of Ga's 2 kinds (6 O at a mean 2.00 Å in the crystal). 0 is never the stable charge. Its own record has further notes. r²SCAN's rests on an extended curve.", "HSE06": 0.01, "DD-r²SCAN": 0.02, "HISS": 0.0}, {"member": "In_Ga–S_O", "note": "It lies on site 1 of O's 3 kinds (3 Ga at a mean 1.91 Å in the crystal) and site 2 of Ga's 2 kinds (6 O at a mean 2.00 Å in the crystal). +1 is never the stable charge. Its own record has further notes. HSE06's, DD-r²SCAN's and r²SCAN's rest on an extended curve.", "HSE06": 0.01, "r²SCAN": 0.04}]}]}